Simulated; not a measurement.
{"material": "amorphous SiO₂/largely crystalline HfO₂ with an oxide layer of 50% Hg and 50% Yb", "family": "dipole layers between amorphous silica and largely crystalline hafnia", "design": {"dopant": "Yb", "codopant": "Hg", "share": 50}, "added_cations_1e14_per_cm2": {"Hg": 3.63, "Yb": 3.63}, "method": "Learned potentials made this structure. NEP89 quenched the two films, and PET-MAD relaxed them, and then, with every mass set to 25 u, melted the middle of the stack at 5000 K, held it at 3200 K for 4.5 ps, cooled it to 1400 K in 9 ps and then to 100 K, and relaxed it. r²SCAN in VASP at 420 eV (PAW, Γ point, dipole correction) then relaxed it for up to 12 steps, towards 0.12 eV/Å. Atoms tagged 0 stayed where the potentials put them, and those tagged 2 moved as one body. A threshold shift is the vacuum step of a blank, which is the same stack with a layer of HfO₂, less this stack's. The learned potential is poor for open 4f shells, so it melted Lu in place of Yb, and only the DFT relaxation tells the two apart. There Yb is trivalent, with its 4f electrons held in the core, so their levels are left out of the gap. Our DFT code has no PAW file of Eu, Gd or Yb with 4f in the core, so VASP calculated these cells. The undoped ones are our DFT code's.", "check_against_measurements": "This method missed its check: for six elements, differences between mean shifts were 0.32 V off, where 0.25 was allowed and predicting no change gives 0.44. That supports a large change's direction, and not its size. The other quantities are unchecked. No measured shift was compared for Hg. No measured shift was compared for Yb.", "limits": "There is no silicon channel, gate metal or fixed charge, and the layer was put at the interface by hand. The potentials have no explicit long-range electrostatics. PET-MAD's energies favour large dipoles more than r²SCAN's do, so it probably exaggerates differences between layers. The slab's free faces can set its gap. The melt's height is fixed by an assumed volume for each oxide, which the added thickness mostly repeats.", "note": "This is one small glass. Its step scatters from glass to glass by 0.6 to 1.2 V, depending on the layer, so only the mean of many is a prediction. A state's shares are of its weight inside VASP's PAW spheres, and another division would give other shares.", "zero_of_the_shifts": "The blank only adds HfO₂ to HfO₂, which should shift nothing, yet its vacuum step lies 0.26 ± 0.05 V from that of the stack with no layer, for an unknown cause. So the zero of these shifts is unsure by about that much, and those from the blank were mostly more negative than the measured ones.", "left_out_of_the_mean_because": "the gap was under 0.2 eV", "r2SCAN": {"vacuum_step_hafnia_less_silica_eV": -1.125, "slab_gap_eV": 0.039, "highest_filled_state_shares": {"O": 0.96, "Si": 0.0, "Hf": 0.03, "Hg": 0.0, "Yb": 0.01}, "lowest_empty_state_shares": {"O": 0.77, "Si": 0.0, "Hf": 0.03, "Hg": 0.19, "Yb": 0.01}, "threshold_shift_V": -0.781, "largest_force_left_eV_per_angstrom": 0.456, "dopants": {"Hg": {"effective_coordination_number": 1.91, "oxygen_bond_angstrom": 2.122, "share_of_its_oxygens_on_Si": 0.75, "share_of_its_oxygens_on_Hf": 0.5}, "Yb": {"effective_coordination_number": 5.61, "oxygen_bond_angstrom": 2.244, "share_of_its_oxygens_on_Si": 0.4, "share_of_its_oxygens_on_Hf": 0.8}}, "Si_O_Si_bridges": 40, "oxygens_on_one_Si": 17, "O_O_bonds": 0}, "structure_from_the_learned_potentials": {"cell_angstrom": [10.5, 10.5, 29.0], "elements": "O O O O O Si O Si O O O O Si O Si O Si O Si O O O O Si O Si Si Si O Si O O O Si O Si Si O Si Si O O Si O O Si O Si O O O O O O O Si Si O O O O Si O O O O O O Si O O Si O Hf O O O O Hf Hf O O Hf O O Hf O O Hf O Hf O O O O O Hf O Hf O O O O O O O Hf O O O Hf Hf Hf O O Hf O Hf Hf O O O Hf Hf Hf O O O O O O Hf Hf Hf O O Hf O O O O O O Hf Hg Yb Yb O O O O Hg O Hg O O O Yb Yb O O Hg", "tags": "000101110101011001100000000101101110000000101101110011000101111110111101122221211211221121212222121122221221211221121212221111222112111211111212111111111111111111", "positions_angstrom": [[1.98, 3.914, 7.882], [7.871, 2.614, 7.999], [5.545, 5.747, 6.503], [4.524, 7.754, 9.773], [4.013, 0.08, 5.923], [9.108, 0.368, 14.72], [4.685, 5.054, 10.627], [10.427, 4.88, 11.313], [9.98, 6.447, 5.122], [6.296, 0.552, 11.91], [4.756, 4.007, 8.271], [6.208, 2.674, 15.51], [0.583, 4.335, 8.611], [6.689, 9.104, 10.258], [3.667, 8.327, 11.01], [0.914, 9.46, 8.861], [7.845, 2.907, 6.384], [0.331, 3.959, 12.618], [1.993, 0.033, 9.451], [8.814, 4.104, 5.863], [8.344, 1.584, 5.549], [6.611, 7.559, 8.18], [1.002, 4.284, 5.468], [5.262, 9.753, 6.539], [1.362, 9.98, 6.347], [8.335, 0.04, 6.071], [10.143, 5.045, 5.962], [6.616, 2.045, 11.356], [5.351, 8.254, 5.916], [9.722, 2.5, 16.913], [8.605, 9.498, 15.416], [2.798, 0.661, 8.175], [10.204, 6.296, 12.139], [6.255, 9.473, 11.777], [7.944, 1.299, 14.1], [9.176, 7.733, 5.76], [5.084, 4.227, 6.702], [10.095, 8.07, 7.057], [2.203, 3.553, 6.293], [0.196, 9.522, 7.412], [6.27, 3.27, 6.134], [4.989, 9.603, 8.126], [7.164, 2.728, 14.185], [9.394, 0.018, 7.326], [8.031, 2.062, 10.559], [5.515, 4.025, 9.689], [2.123, 1.965, 5.988], [4.14, 5.746, 11.984], [6.471, 2.911, 12.727], [7.074, 4.328, 9.511], [6.756, 10.362, 6.41], [8.835, 9.25, 5.142], [3.076, 7.009, 11.668], [9.47, 4.891, 19.369], [10.26, 2.956, 8.784], [2.582, 0.539, 6.576], [6.294, 7.138, 6.633], [2.777, 9.58, 10.532], [7.734, 7.048, 5.952], [3.414, 5.573, 17.147], [9.113, 4.359, 10.585], [9.202, 6.349, 18.784], [5.578, 2.311, 20.198], [3.204, 4.758, 12.843], [1.344, 1.239, 10.301], [10.331, 5.324, 7.564], [5.396, 2.538, 10.403], [0.992, 5.005, 10.069], [8.492, 3.259, 9.438], [9.868, 1.303, 15.836], [3.7, 4.014, 5.885], [5.735, 8.532, 9.078], [4.081, 6.213, 19.439], [1.938, 7.336, 22.351], [5.435, 0.653, 23.878], [0.187, 0.966, 22.052], [5.434, 3.46, 23.816], [9.09, 7.394, 20.076], [8.938, 2.086, 22.346], [4.428, 1.656, 16.311], [1.826, 4.598, 19.38], [1.935, 0.653, 23.874], [2.149, 1.015, 18.578], [9.239, 6.613, 14.935], [5.439, 8.713, 23.824], [5.438, 7.337, 22.355], [1.014, 8.679, 15.745], [1.98, 7.548, 20.177], [3.688, 10.002, 23.45], [6.184, 0.664, 17.761], [0.189, 10.004, 23.448], [5.704, 8.23, 19.252], [3.687, 0.967, 22.058], [8.938, 5.901, 23.876], [5.433, 5.899, 23.878], [7.191, 8.745, 21.873], [6.861, 9.316, 17.992], [0.187, 6.219, 22.056], [9.769, 8.02, 16.226], [5.976, 8.185, 16.639], [1.936, 5.9, 23.872], [3.687, 6.22, 22.056], [1.934, 3.46, 23.811], [7.187, 6.221, 22.063], [1.833, 2.157, 20.258], [3.681, 3.49, 21.861], [0.185, 4.749, 23.44], [4.476, 10.236, 15.066], [0.187, 8.74, 21.87], [5.752, 5.726, 15.772], [10.19, 4.91, 14.442], [3.683, 4.75, 23.442], [5.436, 2.086, 22.349], [8.234, 2.571, 17.634], [7.919, 10.378, 19.634], [7.188, 10.003, 23.454], [2.726, 0.42, 16.719], [1.936, 2.085, 22.342], [5.242, 6.391, 17.725], [1.94, 8.711, 23.82], [8.936, 3.462, 23.815], [0.182, 3.491, 21.858], [0.195, 3.405, 19.792], [2.099, 6.304, 18.5], [2.942, 8.988, 15.983], [0.08, 6.813, 17.915], [7.185, 3.494, 21.863], [7.187, 0.971, 22.064], [8.939, 8.712, 23.828], [7.986, 6.337, 17.707], [0.7, 10.128, 18.955], [7.185, 4.751, 23.447], [7.239, 1.754, 19.278], [3.727, 8.559, 19.731], [9.013, 2.222, 20.239], [8.942, 0.654, 23.875], [9.666, 9.37, 19.758], [3.524, 10.418, 19.449], [3.678, 7.494, 14.909], [8.113, 4.012, 14.423], [9.806, 3.974, 16.263], [3.696, 8.744, 21.868], [10.08, 10.362, 13.523], [8.938, 7.339, 22.356], [8.642, 7.473, 12.364], [7.385, 4.454, 16.557], [4.135, 3.85, 19.519], [5.885, 4.557, 18.245], [4.71, 9.028, 12.087], [3.667, 2.426, 18.021], [3.185, 8.133, 17.775], [2.552, 2.793, 12.439], [8.884, 8.876, 17.921], [0.338, 0.689, 11.922], [0.393, 2.319, 18.024], [7.104, 8.663, 12.897], [3.547, 2.934, 15.21], [3.477, 5.094, 15.029], [5.714, 7.557, 14.539], [5.326, 6.242, 12.933], [1.398, 5.343, 15.082], [3.613, 0.654, 13.334]]}, "structure_after_r2SCAN": {"cell_angstrom": [10.5, 10.5, 29.0], "elements": "O O O O O Si O Si O O O O Si O Si O Si O Si O O O O Si O Si Si Si O Si O O O Si O Si Si O Si Si O O Si O O Si O Si O O O O O O O Si Si O O O O Si O O O O O O Si O O Si O Hf O O O O Hf Hf O O Hf O O Hf O O Hf O Hf O O O O O Hf O Hf O O O O O O O Hf O O O Hf Hf Hf O O Hf O Hf Hf O O O Hf Hf Hf O O O O O O Hf Hf Hf O O Hf O O O O O O Hf Hg Yb Yb O O O O Hg O Hg O O O Yb Yb O O Hg", "tags": "000101110101011001100000000101101110000000101101110011000101111110111101122221211211221121212222121122221221211221121212221111222112111211111212111111111111111111", "positions_angstrom": [[1.98, 3.914, 7.882], [7.871, 2.614, 7.999], [5.545, 5.747, 6.503], [4.542, 7.776, 9.796], [4.013, 0.08, 5.923], [9.27, 0.412, 14.785], [4.912, 5.179, 10.596], [10.441, 4.787, 11.337], [9.98, 6.447, 5.122], [6.293, 0.596, 11.897], [4.756, 4.007, 8.271], [6.42, 2.717, 15.489], [0.583, 4.335, 8.611], [6.723, 9.117, 10.249], [3.71, 8.322, 11.06], [0.914, 9.46, 8.861], [7.845, 2.907, 6.384], [0.499, 3.846, 12.57], [2.026, 0.001, 9.457], [8.814, 4.104, 5.863], [8.344, 1.584, 5.549], [6.611, 7.559, 8.18], [1.002, 4.284, 5.468], [5.262, 9.753, 6.539], [1.362, 9.98, 6.347], [8.335, 0.04, 6.071], [10.143, 5.045, 5.962], [6.687, 2.067, 11.347], [5.351, 8.254, 5.916], [9.924, 2.623, 16.906], [8.735, 9.553, 15.481], [2.798, 0.661, 8.175], [10.134, 6.076, 12.329], [6.304, 9.512, 11.762], [8.154, 1.336, 14.057], [9.176, 7.733, 5.76], [5.084, 4.227, 6.702], [10.095, 8.07, 7.057], [2.203, 3.553, 6.293], [0.196, 9.522, 7.412], [6.27, 3.27, 6.134], [4.989, 9.603, 8.126], [7.372, 2.77, 14.162], [9.394, 0.018, 7.326], [8.066, 1.988, 10.499], [5.59, 4.064, 9.656], [2.123, 1.965, 5.988], [4.425, 5.801, 12.012], [6.647, 2.939, 12.713], [7.168, 4.326, 9.412], [6.756, 10.362, 6.41], [8.835, 9.25, 5.142], [3.222, 6.965, 11.759], [9.699, 4.996, 19.375], [10.26, 2.956, 8.784], [2.582, 0.539, 6.576], [6.294, 7.138, 6.633], [2.759, 9.525, 10.559], [7.734, 7.048, 5.952], [3.613, 5.662, 17.17], [9.118, 4.232, 10.665], [9.439, 6.456, 18.795], [5.819, 2.489, 20.157], [3.733, 4.658, 12.921], [1.451, 1.258, 10.314], [10.331, 5.324, 7.564], [5.469, 2.613, 10.418], [0.946, 5.03, 10.067], [8.551, 3.206, 9.431], [10.013, 1.365, 15.89], [3.7, 4.014, 5.885], [5.746, 8.542, 9.081], [4.319, 6.351, 19.422], [2.184, 7.474, 22.297], [5.681, 0.791, 23.825], [0.433, 1.104, 21.999], [5.68, 3.598, 23.763], [9.332, 7.522, 20.065], [9.184, 2.224, 22.292], [4.766, 1.625, 16.408], [2.064, 4.732, 19.376], [2.181, 0.791, 23.82], [2.36, 1.116, 18.567], [9.439, 6.678, 14.958], [5.685, 8.851, 23.771], [5.684, 7.475, 22.302], [1.188, 8.731, 15.832], [2.224, 7.687, 20.144], [3.934, 10.14, 23.396], [6.377, 0.794, 17.732], [0.435, 10.142, 23.395], [5.939, 8.367, 19.247], [3.933, 1.106, 22.005], [9.184, 6.039, 23.822], [5.678, 6.038, 23.825], [7.437, 8.883, 21.82], [7.088, 9.441, 17.994], [0.433, 6.358, 22.003], [9.932, 8.076, 16.277], [6.186, 8.303, 16.663], [2.182, 6.038, 23.818], [3.933, 6.358, 22.002], [2.18, 3.598, 23.758], [7.432, 6.359, 22.01], [2.092, 2.29, 20.201], [3.926, 3.628, 21.808], [0.43, 4.887, 23.387], [4.777, 10.264, 15.078], [0.433, 8.878, 21.817], [5.955, 5.865, 15.752], [10.354, 4.985, 14.389], [3.929, 4.888, 23.389], [5.682, 2.224, 22.296], [8.439, 2.722, 17.632], [8.127, 10.531, 19.579], [7.434, 10.141, 23.401], [3.017, 0.481, 16.732], [2.182, 2.223, 22.289], [5.445, 6.53, 17.714], [2.186, 8.849, 23.766], [9.182, 3.6, 23.761], [0.428, 3.629, 21.804], [0.447, 3.527, 19.767], [2.313, 6.44, 18.517], [3.113, 9.061, 15.992], [0.318, 6.908, 17.924], [7.431, 3.632, 21.81], [7.433, 1.109, 22.011], [9.185, 8.85, 23.774], [8.249, 6.454, 17.679], [0.897, 10.281, 18.964], [7.431, 4.889, 23.394], [7.493, 1.904, 19.271], [3.97, 8.685, 19.716], [9.258, 2.344, 20.199], [9.188, 0.792, 23.822], [9.87, 9.514, 19.766], [3.742, 10.535, 19.412], [3.848, 7.56, 14.937], [8.328, 4.053, 14.371], [10.014, 4.075, 16.213], [3.942, 8.882, 21.815], [10.313, 10.386, 13.658], [9.184, 7.477, 22.302], [8.688, 7.465, 12.503], [7.579, 4.601, 16.525], [4.35, 4.01, 19.498], [6.119, 4.695, 18.196], [4.761, 9.083, 12.087], [3.944, 2.519, 18.007], [3.426, 8.221, 17.756], [2.52, 2.884, 12.499], [9.104, 8.981, 17.95], [0.553, 0.656, 12.01], [0.626, 2.455, 17.989], [7.229, 8.817, 12.904], [3.758, 2.926, 15.307], [3.711, 5.154, 15.085], [5.874, 7.749, 14.582], [5.617, 6.45, 12.867], [1.639, 5.302, 14.88], [4.023, 0.975, 13.466]]}, "run_times": ["melt and quench of 2 cells with the learned potential PET-MAD, 64 runs (162 atoms): 2,066 to 5,110 s each on 4 vCPUs (AMD EPYC, Intel Xeon).", "r²SCAN relaxation in VASP, 114 runs (162 atoms): 1,235 to 19,064 s each on 16 vCPUs (AMD EPYC, Intel Xeon).", "HSE06 single point in VASP, 3 runs (162 atoms): 1,603 to 1,974 s each on 16 vCPUs (AMD EPYC)."]}